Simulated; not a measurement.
{"formula": "RhIn6Ge2", "space_group": "P-62m", "property": "relaxed structure and formation energy", "method": {"name": "r²SCAN", "program": "dft", "known_error": "On alloys and other crystals with few anions or none in our tests, it missed measured formation enthalpies by 0.05 eV per atom and volumes by 1.5% on average. Its competing phases and elements may have used any of our builds. Put on one zero, their energies agreed within 0.13 meV per atom in nine of ten, but about one magnetic run in fifty ended in another state."}, "notes": ["A learned potential took the relaxation's first steps, and DFT finished it. No distortion of lower symmetry was looked for, except any that an order of spins or orbitals brings, so the crystal may be unstable against one.", "The hull is built from a list of measured and predicted phases of these elements, in the same method. Most of those were relaxed by a learned potential and then loosely by DFT, which in a few left the potential's cell as it was.", "In our tests the cohesive energies of 22 transition metals missed by 0.4 eV per atom on average, and a compound carries its elements' errors in proportion.", "The states at the Fermi level are averaged over about 0.1 eV.", "A label such as In1 counts that element's sites, in the structure's order.", "The formation energy is relative to fcc Rh, tetragonal In and diamond Ge.", "Our list of phases has no other structure of this formula, so none was compared."], "values": {"formation_energy_eV_per_atom": -0.072, "energy_above_hull_meV_per_atom": 103, "cohesive_energy_eV_per_atom": 3.14, "band_gap_eV": 0.0, "states_at_fermi_level_per_eV_per_atom": 0.32, "unenhanced_sommerfeld_coefficient_mJ_per_K2_per_mol_of_atoms": 0.76, "density_g_per_cm3": 7.85, "volume_Å3_per_atom": 22.04, "magnetic_order": "none", "dimensions_of_bonding": 3, "is_polar": false, "nearest_neighbours_Å": {"Rh–In": 2.8, "In–Ge": 2.83}, "neighbours": {"Rh": "9 In (6 at 2.80 and 3 at 2.82 Å) [tricapped trigonal prism]", "In1": "1 Rh at 2.82 Å, 4 Ge at 3.12 Å and 6 In (4 at 3.24 and 2 at 3.44 Å)", "In2": "2 Rh at 2.80 Å, 2 Ge at 2.83 Å and 8 In (6 at 3.24 and 2 at 3.44 Å)", "Ge": "9 In (3 at 2.83 and 6 at 3.12 Å)"}, "lowest_mixture_of_other_formulas": [{"formula": "Rh2In9", "space_group": "P2_1/c", "share_of_atoms": 0.611, "formation_energy_eV_per_atom": -0.286, "structure_is_by_analogy": true}, {"formula": "Ge", "share_of_atoms": 0.222}, {"formula": "In", "share_of_atoms": 0.167}], "energy_above_that_mixture_meV_per_atom": 103}, "structure": {"cell": {"a": 7.425, "c": 4.153}, "sites": [["Rh", "1a", 0, 0, 0], ["In", "3f", 0.3793, 0, 0], ["In", "3g", 0.748, 0, 0.5], ["Ge", "2d", "1/3", "2/3", 0.5]], "relaxed_in": "r²SCAN", "before_relaxation": {"source": "a calculated one from the Alexandria database", "space_group": "P-62m", "cell": {"a": 7.527, "c": 4.173}, "sites": [["Rh", "1a", 0, 0, 0], ["In", "3f", 0.3827, 0, 0], ["In", "3g", 0.7496, 0, 0.5], ["Ge", "2d", "1/3", "2/3", 0.5]]}}, "notes_on_the_results": {"notes": ["No lower state came from starting with parallel or opposed spins."]}, "run_times": {"relaxation_and_ground_state": ["The learned potential PET-MAD, first guess at the structure, which DFT may not use (9 atoms): 11 s on 4 vCPUs (AMD EPYC).", "r²SCAN single point, 8 runs (9 atoms): from 10 s (54 k-points, spin-polarised) to 24 s (250 k-points, light settings) on 4 vCPUs, summing to 2.2 min.", "r²SCAN single point, 3 runs (18 atoms, spin-polarised, light settings): from 9 s (5×5×5 k-mesh) to 16 s (180 k-points) on 16 vCPUs (AMD EPYC), summing to 39 s.", "r²SCAN relaxation (9 atoms, 225 k-points, 6 steps): 35 s on 4 vCPUs (Intel Xeon).", "r²SCAN relaxation (9 atoms, 588 k-points, 4 steps): 25 s on 16 vCPUs (Intel Xeon).", "r²SCAN single point with band energies (9 atoms, 270 k-points, bands at 120 k-points): 32 s on 16 vCPUs (Intel Xeon).", "Together these used 37 vCPU-minutes."]}}